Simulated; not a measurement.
{"step": "SiHN(C(CH3)(NCH3))(CH3)* → Me-amd* + SiH*", "abbreviations": {"Me-amd": "N,N'-dimethylacetamidinate, C4H9N2"}, "face": "NiSi(111)", "about": "Part of a network of reactions for the thermal atomic layer deposition of NiSi on itself. The slab was cut from the crystal at rev-vdW-DF2's lattice (a = 5.156, b = 3.364, c = 5.600 Å), and is 8.2 Å thick, with its lowest 57% of atoms held and Ni and Si outermost. In rev-vdW-DF2 it had the lowest surface energy, by only 1 to 3%, of 39 endings of 9 low-index faces that aren't polar, each in its smallest cell, at chemical potentials midway between those of the film's equilibria with its two neighbouring solids. In rev-vdW-DF2's tests of this slab with Cl, CO and an adatom, a finer k-mesh than the energies' moved an energy of adsorption by up to 0.01 eV (0.8%), a wider cell (where the site was the same) by 0.009 eV (0.7%), and more held layers by 0.03 eV (2.3%), where the percentages are of those energies' mean size.", "method": "Plane-wave PAW DFT in our DFT code. rev-vdW-DF2 made the structures and vibrations, from starts that learned potentials proposed, and r²SCAN+rVV10, optB88-vdW and RPBE are single points on those structures. optB88-vdW is close kin to rev-vdW-DF2, so their agreement shows little, and RPBE has no dispersion, so it binds large fragments too weakly. A star marks what is adsorbed. Each fragment is alone in its cell on a clean face, where a film that grows is crowded and rough. Energies are electronic, with no zero-point energy unless they say so. The slab is Ni42Si48, with its lowest 51 atoms held, in a cell of 1.16 nm² by 25 Å, with a dipole correction. Its k-mesh is 2×2 shifted for structures and 3×3 shifted for energies, which are extrapolated from a Gaussian smearing of 0.2 eV. Each energy had a search for lower electronic states. rev-vdW-DF2's also tested for a magnet, and the other methods have spin only where it found one. Wavenumbers are with the slab held still, so by the reduced mass the stretch of a bond to one of its atoms is too low, by up to about half where that atom is much the lighter. Reactants and products are each at their lowest found, and apart, from runs that aren't among those timed here. Atoms count as bonded within 1.22 times the sum of their covalent radii plus 0.1 Å, and hollows of different stacking aren't told apart.", "search": "The learned potential PET-MAD began 18 scans and 40 guesses with the bonds half made, and refined the lowest, which it also tried at 24 other places. Another learned potential climbed from 32 copies of the lowest tops. DFT tried 2 of the lowest paths, and a lower one may exist. Moves between sites and conformers are taken to be faster than the step. One calculator jumped between all these structures, which is the likely cause of any warning on its trajectory's energy.", "known_errors": ["Against 15 barriers of small molecules on Ru, Rh, Ir and NiAl, derived from measurements (three are those of functionals that match molecular beams, one of them RPBE), the mean absolute error was 0.41 eV (46% of the mean size) in rev-vdW-DF2, 0.50 (55%) in r²SCAN+rVV10, 0.35 (39%) in optB88-vdW and 0.16 (18%) in RPBE. On average rev-vdW-DF2 put the 7 from the gas 0.56 eV (77%) too low, the 5 splittings on the surface 0.29 eV (31%) too low and the 3 recombinations 0.28 eV (22%) too high. In rev-vdW-DF2, 29 differences between them of over 0.2 eV (0.87 on average) were 58% off, and 86% had the right sign. So rev-vdW-DF2 missed our pass mark (0.2 eV and 25%, with differences under 50% off and 85% right in sign). RPBE met it. Trends between faces are barely tested. No measured case had a halogen, a precursor or a large ligand, or was on Mo or a silicide.", "A random 162 steps were searched again on PET-MAD alone, about three times as hard and from another seed. In rev-vdW-DF2 its top was over 0.1 eV lower (about 14% of a typical barrier) in 24, and that much higher in 11. Only 10 of the lower ones were converged saddles that lead to the products, and those were at most 0.5 eV lower.", "As a test of the program alone, VASP made r²SCAN+rVV10 single points on the same structures for 1099 steps of smaller fragments without spin. Its barriers differed from our DFT code's by a mean 0.004 eV (0.6% of their mean size), and by at most 0.03."], "outcome": "The top is a saddle that was converged on DFT's forces, with a negative curvature along its mode. DFT relaxations from its two sides gave the structures before and after it. Those could stop at 0.05 eV/Å, so either may be a shelf and no true minimum.", "top_above_the_reactants_eV": {"rev-vdW-DF2": 0.24, "r²SCAN+rVV10": 0.23, "optB88-vdW": 0.27, "RPBE": -0.04, "range": "0.31 eV, 159% of their mean size (0.04 eV without RPBE)"}, "reaction_energy_eV": {"rev-vdW-DF2": -0.72, "r²SCAN+rVV10": -0.87, "optB88-vdW": -0.69, "RPBE": -1.07, "range": "0.38 eV, 45% of their mean size (0.18 eV without RPBE)", "signs": "agree"}, "rates": {"about": "By transition-state theory, at kT/h over the highest in free energy of the top and the two sides, with no tunnelling, diffusion or count of equivalent paths. Where two fragments meet, a constant is per site, and is to be multiplied by both coverages. The adsorbate's atoms vibrate harmonically on a rigid slab, with imaginary modes and those under 50 cm⁻¹ raised to that, which understates the entropy of what is loosely bound.", "°C": [200, 300, 400], "forward": {"rev-vdW-DF2_zero_point_change_to_the_top_eV": 0.0, "rev-vdW-DF2_prefactor_over_the_top_at_300_°C_per_s": "6.1e+13", "log10_rate_constant_per_s": {"rev-vdW-DF2": [11.1, 11.6, 12.0], "r²SCAN+rVV10": [11.3, 11.8, 12.1], "optB88-vdW": [10.8, 11.4, 11.8], "RPBE": [13.0, 13.1, 13.1], "range": [2.2, 1.7, 1.3], "range_without_RPBE": [0.5, 0.4, 0.3]}}, "backward": {"rev-vdW-DF2_zero_point_change_to_the_top_eV": -0.02, "rev-vdW-DF2_prefactor_over_the_top_at_300_°C_per_s": "4.5e+12", "log10_rate_constant_per_s": {"rev-vdW-DF2": [2.5, 4.3, 5.6], "r²SCAN+rVV10": [1.2, 3.2, 4.6], "optB88-vdW": [2.7, 4.4, 5.7], "RPBE": [0.8, 2.8, 4.2], "range": [1.9, 1.6, 1.5], "range_without_RPBE": [1.5, 1.2, 1.1]}}}, "in_rev-vdW-DF2": {"apart": {"SiHN(C(CH3)(NCH3))(CH3)*": "N to 1 Si (×2); C to 1 Si; Si to 1 Ni and 1 Si", "Me-amd*": "N to 1 Si (×2)", "SiH*": "Si to 2 Ni and 3 Si"}, "along_the_path": {"before": {"eV_against_the_top_on_the_structures_mesh": -0.21, "parting_N11–Si16_Å": 1.85, "bonded": "N to 1 Si; Si to 1 Ni and 2 Si"}, "top": {"eV_against_the_top_on_the_structures_mesh": 0.0, "parting_N11–Si16_Å": 1.99, "bonded": "N to 1 Si; Si to 1 Ni and 2 Si"}, "after": {"eV_against_the_top_on_the_structures_mesh": -0.86, "parting_N11–Si16_Å": 3.22, "bonded": "N to 1 Si; N to 1 Ni; Si to 2 Ni and 3 Si"}}, "at_the_top": {"bonds_to_the_slab_Å": {"N5–Si(s)": [1.86], "Si16–Si(s)": [2.34, 2.4], "Si16–Ni(s)": [2.36]}, "own_bonds_Å": {"C1–N5": 1.47, "N5–C6": 1.33, "C6–C7": 1.5, "C6–N11": 1.35, "N11–C12": 1.47, "N11–Si16": 1.99, "Si16–H17": 1.5}, "bader_charge_e": -0.39, "bader_charges_e": {"C1": 0.31, "N5": -1.38, "C6": 1.01, "C7": 0.02, "N11": -1.28, "C12": 0.3, "Si16": 1.0}, "work_function_eV": {"clean": 4.92, "with_it": 3.37}, "d_band_centre_of_the_bonded_atoms_when_clean_eV": -2.02, "largest_move_of_a_slab_atom_Å": 0.5, "wavenumbers_cm-1": "5 55 94 110 131 155 187 214 242 245 266 284 318 346 373 435 453 515 552 614 690 817 953 1000 1021 1083 1089 1106 1126 1141 1340 1352 1378 1405 1413 1428 1435 1439 1444 1457 1497 2041 2914 2924 2945 2980 2997 3005 3021 3026 3079", "structure_Å": "C1 0.00 0.00 2.37; H2 -0.33 0.67 1.57; H3 0.69 0.56 3.02; H4 -0.89 -0.31 2.94; N5 0.66 -1.16 1.76; C6 1.02 -2.18 2.54; C7 0.65 -2.14 4.00; H8 1.23 -2.86 4.59; H9 -0.42 -2.38 4.13; H10 0.81 -1.14 4.41; N11 1.68 -3.26 2.04; C12 1.65 -4.48 2.85; H13 0.64 -4.69 3.24; H14 2.37 -4.44 3.69; H15 1.94 -5.33 2.21; Si16 3.32 -3.27 0.91; H17 4.28 -3.27 2.07; Si(s) 0.93 -1.15 -0.08; Si(s) 3.52 -1.42 -0.50; Si(s) 2.92 -5.32 -0.27; Ni(s) 1.28 -3.44 -0.27"}}, "notes": ["In RPBE the top lies below the reactants or the products, so the barrier is only the rise to the higher of those."], "doubts": ["Some of these results are doubtful; see the notes after them."], "notes_on_the_results": {"doubts": ["SiHN(C(CH3)(NCH3))(CH3)* moves an atom of the slab by 1.09 Å, so it doesn't simply lie on the face as that was cut.", "On a rigid slab the saddle has no imaginary mode, so its lowest one is left out of the rates."]}, "run_times": ["a search for a fragment's poses with the learned potential PET-MAD (107 atoms): 891 s on 16 vCPUs (AMD EPYC).", "a search for a step's saddles with the learned potential PET-MAD (107 atoms): 1,083 s on 16 vCPUs (Intel Xeon).", "rev-vdW-DF2 search for a saddle and its ends in our DFT code, with the learned potential PET-MAD choosing the steps (107 atoms): 769 s on 16 vCPUs (Intel Xeon).", "rev-vdW-DF2 relaxation of a slab in our DFT code (90 atoms): 40 s on 16 vCPUs (AMD EPYC).", "rev-vdW-DF2 single point on a slab in our DFT code, with a search for lower electronic states, 3 runs (90 to 107 atoms): 27 to 361 s each on 16 vCPUs (AMD EPYC).", "r²SCAN+rVV10 single point on a slab in our DFT code, with a search for lower electronic states, 2 runs (90 to 107 atoms): 126 to 162 s each on 16 vCPUs (AMD EPYC).", "optB88-vdW single point on a slab in our DFT code, with a search for lower electronic states, 2 runs (90 to 107 atoms): 44 to 64 s each on 16 vCPUs (AMD EPYC).", "RPBE single point on a slab in our DFT code, with a search for lower electronic states, 2 runs (90 to 107 atoms): 29 to 37 s each on 16 vCPUs (AMD EPYC).", "searches for saddles and their ends with a learned potential, and not DFT (107 atoms): 22 s on one shared H100.", "rev-vdW-DF2 force constants of an adsorbate by finite differences in our DFT code, 3 runs (107 atoms): 759 to 1,058 s each on 16 vCPUs (AMD EPYC, Intel Xeon)."]}